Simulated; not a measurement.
{"formula": "KUTaO6", "space_group": "Imma", "property": "band gap", "method": {"name": "HSE06, without phonons or spin–orbit coupling, but for the values that name the coupling", "program": "dft", "known_error": "In our three tests on gaps that end in an empty f level, HSE06 without spin–orbit coupling lay 0 to 1.1 eV above the measured optical gap."}, "notes": ["The change that spin–orbit coupling makes to the gap is from HSE06 made self-consistent with it.", "Coordinates of k are in the reciprocal axes of the conventional cell."], "values": {"band_gap_eV": 3.6, "gap_type": "indirect, but nearly direct", "valence_top_at": "zone-boundary point k = (0, 0.5, 0.5)", "conduction_bottom_at": "zone-boundary point k = (0, 0, 1)", "least_direct_gap_eV": 3.62, "least_direct_gap_at": "zone-boundary point k = (0, 0, 1)", "band_gap_with_spin_orbit_eV": 3.17, "least_direct_gap_with_spin_orbit_eV": 3.2}, "structure": {"cell": {"a": 7.431, "b": 7.861, "c": 10.717}, "sites": [["K", "4e", 0, 0.25, 0.5682], ["U", "4a", 0, 0, 0], ["Ta", "4c", 0.25, 0.25, 0.25], ["O", "4e", 0, 0.25, 0.3053], ["O", "4e", 0, 0.25, 0.9283], ["O", "16j", 0.1987, 0.0707, 0.1235]], "relaxed_in": "r²SCAN", "starting_structure": "a calculated one from the Alexandria database"}, "ground_state": {"method": "r²SCAN", "program": "dft", "energy_above_hull_meV_per_atom": 55, "band_gap_eV": 2.04, "band_gap_with_spin_orbit_eV": 1.7, "magnetic_order": "none"}, "run_times": {"this_property": ["HSE06 single point with band energies, 2 runs (18 atoms): 64 s (16 k-points, bands at 2 k-points) and 2.3 min (3×3×3 k-mesh, bands at 6 k-points) on 16 vCPUs (Intel Xeon).", "HSE06+SOC single point with band energies (18 atoms, 16 k-points, bands at 2 k-points): 2.4 min on 32 vCPUs (Intel Xeon).", "Together these used 2.2 vCPU-hours."]}}